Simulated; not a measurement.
{"series": "Zn between the atoms in MgO, at each charge, as a scatterer of heat", "what_changes": "the charge", "about": "These values are gathered from the members' own records, and the series may have further members that aren't given here. A pair of members is compared in the methods that have both. The methods disagree on it if two put it in opposite orders, each by more than any stated margin, and it's otherwise too close to tell if one is within that margin. Signs are counted likewise. A percentage is null where the mean size is within the margin. Agreement between methods doesn't show that they're right.", "quantities": [{"quantity": "the thermal resistivity that 1e20 defects per cm³ add at 300 K, in m K/kW", "methods_and_checks": ["Each value is from VASP's force constants in that method, our T-matrix for one defect, and phono3py's Boltzmann equation, with our own sum over the three lowest branches. HSE06 and PBEsol take part of their force constants from r²SCAN, so the three aren't independent. Scattering by free carriers is left out, and for dopants that give them the measured added resistivity is typically four times r²SCAN's. For other impurities r²SCAN's is typically off by a factor of 1.6, either way. Both missed our pass mark of 1.5. Defects nearly always lower the conductivity, so the tally of signs says little here."], "members": [{"member": "a charge of +2", "r²SCAN": 16.6, "HSE06": 17.5, "PBEsol": 17.7}, {"member": "a charge of 0", "r²SCAN": 17.6, "HSE06": 17.4, "PBEsol": 17.5}], "agreement": {"all methods": {"on_each_member's_sign": {"agree": 2, "disagree": 0}, "on_each_pair's_order": {"agree": 0, "disagree": 1}}, "HSE06 against r²SCAN": {"on_each_member's_sign": {"agree": 2, "disagree": 0}, "on_each_pair's_order": {"agree": 0, "disagree": 1}, "mean_difference": 0.35, "mean_absolute_difference_as_percent_of_the_mean_size": 3.2, "mean_absolute_difference_in_changes_between_members_as_percent_of_their_mean_size": 110.0}, "PBEsol against r²SCAN": {"on_each_member's_sign": {"agree": 2, "disagree": 0}, "on_each_pair's_order": {"agree": 0, "disagree": 1}, "mean_difference": 0.5, "mean_absolute_difference_as_percent_of_the_mean_size": 3.5, "mean_absolute_difference_in_changes_between_members_as_percent_of_their_mean_size": 120.0}}}, {"quantity": "the fall in the conductivity, as a mean over directions, at 300 K with 1e20 defects per cm³, in per cent", "methods_and_checks": ["Each value is from VASP's force constants in that method, our T-matrix for one defect, and phono3py's Boltzmann equation, with our own sum over the three lowest branches. HSE06 and PBEsol take part of their force constants from r²SCAN, so the three aren't independent. Scattering by free carriers is left out, and for dopants that give them the measured added resistivity is typically four times r²SCAN's. For other impurities r²SCAN's is typically off by a factor of 1.6, either way. Both missed our pass mark of 1.5. Defects nearly always lower the conductivity, so the tally of signs says little here."], "members": [{"member": "a charge of +2", "r²SCAN": 45.5, "HSE06": 47.3, "PBEsol": 47.2}, {"member": "a charge of 0", "r²SCAN": 46.9, "HSE06": 47.1, "PBEsol": 47.0}], "agreement": {"margin": 1.0, "all methods": {"on_each_member's_sign": {"agree": 2, "disagree": 0}, "on_each_pair's_order": {"agree": 0, "disagree": 0, "too_close_to_tell": 1}}, "HSE06 against r²SCAN": {"on_each_member's_sign": {"agree": 2, "disagree": 0}, "on_each_pair's_order": {"agree": 0, "disagree": 0, "too_close_to_tell": 1}, "mean_difference": 1.0, "mean_absolute_difference_as_percent_of_the_mean_size": 2.2, "mean_absolute_difference_in_changes_between_members_as_percent_of_their_mean_size": 114.3}, "PBEsol against r²SCAN": {"on_each_member's_sign": {"agree": 2, "disagree": 0}, "on_each_pair's_order": {"agree": 0, "disagree": 0, "too_close_to_tell": 1}, "mean_difference": 0.9, "mean_absolute_difference_as_percent_of_the_mean_size": 1.9, "mean_absolute_difference_in_changes_between_members_as_percent_of_their_mean_size": 114.3}}}]}